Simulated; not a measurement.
{"formula": "Hf2Rh5GaB2", "space_group": "P4/mbm", "property": "plasma frequency and Fermi velocity", "method": {"name": "r²SCAN", "program": "The DFT code and BoltzTraP2 26.3.1", "known_error": "In our tests on 28 metals, its plasma frequencies missed the measured ones by 13% in the median and were mostly too high, most of all in the magnets Fe and FeSn, at 1.7 and 2.6 times the measured."}, "notes": ["BoltzTraP2 interpolated the bands from 210 irreducible k-points. The sums over the Fermi surface are at 300 K, without spin–orbit coupling. The plasma frequency is Drude's, unscreened. All electrons are taken to have one mean free path λ, which isn't calculated. Correlations that make electrons heavier are left out."], "values": {"plasma_frequency_eV": 3.96, "rms_fermi_velocity_1e5_m_per_s": 4.47, "resistivity_times_mean_free_path_1e-16_ohm_m2": 15.8, "lowest_plasma_frequency_eV": 1.99, "highest_plasma_frequency_eV": 6.26, "resistivity_times_mean_free_path_along_best_axis_1e-16_ohm_m2": 6.87, "resistivity_times_mean_free_path_along_worst_axis_1e-16_ohm_m2": 45.7}, "structure": {"cell": {"a": 9.102, "c": 3.215}, "sites": [["Hf", "4g", 0.1757, 0.6757, 0], ["Rh", "2c", 0, 0.5, 0.5], ["Rh", "8j", 0.0709, 0.2166, 0.5], ["Ga", "2a", 0, 0, 0], ["B", "4g", 0.3767, 0.8767, 0]], "relaxed_in": "r²SCAN", "starting_structure": "a calculated one from the Alexandria database"}, "ground_state": {"method": "r²SCAN", "program": "dft", "energy_above_hull_meV_per_atom": 19, "magnetic_order": "none"}, "notes_on_the_results": {"notes": ["The plasma frequency is 1.99 eV in the ab plane and 6.26 along c, with a root mean square of 3.96. On their own k-mesh, these sums have 0.40 states per eV and atom at the Fermi level.", "The resistivity times λ is 45.7 × 10⁻¹⁶ Ω m² in the ab plane and 6.87 along c, with a harmonic mean of 15.8."]}, "run_times": {"this_property": ["r²SCAN single point with band energies, 5 runs (20 atoms, 162 k-points): from 20 s (bands at 45 k-points) to 1.8 min (bands at 320 k-points) on 16 vCPUs (Intel Xeon), summing to 4.2 min.", "BoltzTraP2, band interpolation and Boltzmann transport, 3 runs (20 atoms, 10 bands): from 3 s (45 irreducible k-points) to 5 s (90 irreducible k-points) on 4 vCPUs (AMD EPYC), summing to 12 s.", "Together these used 67 vCPU-minutes."]}}